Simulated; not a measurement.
{"formula": "ScCu2Zn9", "space_group": "I4_1/amd", "property": "Bader charges", "method": {"name": "r²SCAN, with Bader's analysis of the density", "program": "our DFT code", "known_error": "In our tests on over 100 crystals, our DFT code's and VASP's mean charges of an element differed by 0.01 e in the median, and by about 0.3 e at most, in perchlorates, where our DFT code's match a calculation with all the electrons."}, "notes": ["Sites are numbered by element in the order of the structure's list, and are given only where an element's atoms differ by 0.05 e or more.", "A Bader charge is not an oxidation state: in a salt it's usually smaller, and in an alloy it also counts how the atoms share the space.", "Our own script averages the atoms' charges, and gives any maximum of the density on a bond between two like atoms of a non-metal or metalloid to those atoms.", "Electrons between the atoms, as in an electride, count as an atom's unless the density has a maximum there."], "structure": {"origin_choice": 2, "cell": {"a": 10.257, "c": 6.544}, "sites": [["Sc", "4a", 0, 0.75, 0.125], ["Cu", "8d", 0, 0, 0.5], ["Zn", "4b", 0, 0.25, 0.375], ["Zn", "32i", 0.1209, 0.0471, 0.1792]], "relaxed_in": "r²SCAN", "starting_structure": "a calculated one from the Alexandria database"}, "values": {"mean_charges_e": {"Sc": 1.57, "Cu": -0.35, "Zn": -0.1}, "charges_of_unlike_sites_e": {"Zn1": 0.1, "Zn2": -0.12}, "mean_basin_volumes_Å3": {"Sc": 13.3, "Cu": 13.6, "Zn": 14.6}}, "ground_state": {"method": "r²SCAN", "program": "our DFT code", "energy_above_hull_meV_per_atom": 3, "magnetic_order": "none"}, "run_times": {"this_property": ["Our DFT code, r²SCAN single point with Bader charges (24 atoms, 256 k-points): 23 s on 16 vCPUs (AMD EPYC)."]}}